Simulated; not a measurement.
{"formula": "La2NCl", "space_group": "R-3m", "property": "plasma frequency and Fermi velocity", "method": {"name": "r²SCAN", "program": "The DFT code and BoltzTraP2 26.3.1", "known_error": "In our tests on 28 metals, its plasma frequencies missed the measured ones by 13% in the median and were mostly too high, most of all in the magnets Fe and FeSn, at 1.7 and 2.6 times the measured."}, "notes": ["BoltzTraP2 interpolated the bands from 1794 irreducible k-points. The sums over the Fermi surface are at 300 K, without spin–orbit coupling. The plasma frequency is Drude's, unscreened. All electrons are taken to have one mean free path λ, which isn't calculated. Correlations that make electrons heavier are left out."], "values": {"plasma_frequency_eV": 2.58, "rms_fermi_velocity_1e5_m_per_s": 4.78, "resistivity_times_mean_free_path_1e-16_ohm_m2": 39.9, "lowest_plasma_frequency_eV": 0.88, "highest_plasma_frequency_eV": 3.1, "resistivity_times_mean_free_path_along_best_axis_1e-16_ohm_m2": 28.7, "resistivity_times_mean_free_path_along_worst_axis_1e-16_ohm_m2": 185}, "structure": {"cell": {"a": 3.772, "c": 21.442}, "sites": [["La", "6c", 0, 0, 0.2701], ["N", "3a", 0, 0, 0], ["Cl", "3b", 0, 0, 0.5]], "relaxed_in": "r²SCAN", "starting_structure": "a calculated one, made by putting other elements into a structure from the Materials Project or the Crystallography Open Database and relaxing it with the learned potential PET-OMat"}, "ground_state": {"method": "r²SCAN", "program": "dft", "energy_above_hull_meV_per_atom": 0, "magnetic_order": "none"}, "notes_on_the_results": {"notes": ["The plasma frequency is 3.10 eV in the ab plane and 0.88 along c, with a root mean square of 2.58. On their own k-mesh, these sums have 0.25 states per eV and atom at the Fermi level.", "The resistivity times λ is 28.7 × 10⁻¹⁶ Ω m² in the ab plane and 185 along c, with a harmonic mean of 39.9."]}, "run_times": {"this_property": ["r²SCAN single point with band energies, 5 runs (4 atoms, 578 k-points): from 11 s (bands at 98 k-points) to 20 s (bands at 320 k-points) on 4 vCPUs (Intel Xeon), summing to 85 s.", "r²SCAN single point with band energies, 2 runs (4 atoms, 578 k-points): 12 s (bands at 663 k-points) and 13 s (bands at 1,794 k-points) on 16 vCPUs (Intel Xeon).", "BoltzTraP2, band interpolation and Boltzmann transport, 4 runs (4 atoms, 2 bands): from 5 s (256 irreducible k-points) to 18 s (1,794 irreducible k-points) on 4 vCPUs, summing to 36 s.", "Together these used 15 vCPU-minutes."]}}